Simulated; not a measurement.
{"formula": "AgTe2", "space_group": "Pnnm", "property": "plasma frequency and Fermi velocity", "method": {"name": "r²SCAN+rVV10", "program": "The DFT code and BoltzTraP2 26.3.1", "known_error": "In our tests on 28 metals, its plasma frequencies missed the measured ones by 13% in the median and were mostly too high, most of all in the magnets Fe and FeSn, at 1.7 and 2.6 times the measured."}, "notes": ["BoltzTraP2 interpolated the bands from 216 irreducible k-points. The sums over the Fermi surface are at 300 K, without spin–orbit coupling. The plasma frequency is Drude's, unscreened. All electrons are taken to have one mean free path λ, which isn't calculated. Correlations that make electrons heavier are left out."], "structure": {"cell": {"a": 5.741, "b": 7.084, "c": 4.24}, "sites": [["Ag", "2a", 0, 0, 0], ["Te", "4g", 0.1857, 0.3819, 0]], "relaxed_in": "r²SCAN+rVV10", "starting_structure": "a calculated one from the Alexandria database"}, "values": {"plasma_frequency_eV": 4.42, "rms_fermi_velocity_1e5_m_per_s": 6.72, "resistivity_times_mean_free_path_1e-16_ohm_m2": 17.6, "lowest_plasma_frequency_eV": 3.91, "highest_plasma_frequency_eV": 4.9, "resistivity_times_mean_free_path_along_best_axis_1e-16_ohm_m2": 14.5, "resistivity_times_mean_free_path_along_worst_axis_1e-16_ohm_m2": 21.3}, "ground_state": {"method": "r²SCAN+rVV10", "program": "dft", "energy_above_hull_meV_per_atom": 12, "magnetic_order": "none"}, "notes_on_the_results": {"notes": ["The plasma frequency is 4.90 eV along a, 4.39 along c and 3.91 along b, with a root mean square of 4.42. On their own k-mesh, these sums have 0.48 states per eV and atom at the Fermi level.", "The resistivity times λ is 14.5 × 10⁻¹⁶ Ω m² along a, 18.1 along c and 21.3 along b, with a harmonic mean of 17.6."]}, "run_times": {"this_property": ["r²SCAN+rVV10 single point with band energies (6 atoms, 240 k-points, bands at 84 k-points): 16 s on 4 vCPUs (AMD EPYC).", "r²SCAN+rVV10 single point with band energies, 2 runs (6 atoms, 240 k-points): 8 s (bands at 216 k-points) and 9 s (bands at 320 k-points) on 16 vCPUs (AMD EPYC).", "BoltzTraP2, band interpolation and Boltzmann transport, 2 runs (6 atoms, 4 bands): 6 s (84 irreducible k-points) and 6 s (216 irreducible k-points) on 4 vCPUs (AMD EPYC).", "Together these used 6.4 vCPU-minutes."]}}